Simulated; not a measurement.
{"material": "amorphous Co₆₃B₂₂Zr₁₅", "nominal_atomic_percent": {"B": 22.0, "Co": 63.0, "Zr": 15.0}, "how_its_cells_were_made": "The learned potential PET-OMat-S 1.0 cooled 4 melts of about 100 atoms (starting temperature 3100 to 3400 K) at 85 to 93 K/ps, with its pressure corrected to DFT's, to 45% of their starting temperature, and then to 300 K in a few ps. VASP, in r²SCAN at one k-point, with collinear spin from a ferromagnetic start, then relaxed each glass's atoms and volume at 0 K. So fast a quench leaves more disorder than a real glass has, and the composition may really crystallise or unmix.", "cell": "Number 1 of 4. One cell's values scatter about the glass's.", "atoms_in_the_cell": {"B": 22, "Co": 62, "Zr": 15}, "structure": {"method": "A learned potential's quench, relaxed in r²SCAN by VASP.", "cubic_cell_side_angstrom": 10.348, "positions_angstrom": {"B": [[8.91, 9.55, 7.79], [1.31, 6.56, 4.32], [5.09, 6.68, 8.32], [8.36, 4.64, 9.01], [4.51, 0.65, 8.29], [3.97, 3.87, 5.54], [7.22, 0.93, 0.3], [10.29, 3.6, 4.12], [1.61, 0.34, 9.63], [9.94, 9.17, 1.52], [7.08, 3.59, 3.73], [4.87, 9.21, 0.79], [3.91, 6.95, 6.96], [6.34, 8.02, 8.44], [7.21, 9.09, 3.14], [5.0, 0.91, 3.2], [2.48, 4.59, 6.48], [1.2, 10.33, 5.74], [7.77, 6.28, 5.37], [1.56, 3.22, 0.06], [1.27, 1.4, 6.75], [9.86, 8.1, 8.57]], "Co": [[8.33, 7.73, 7.18], [2.15, 4.36, 8.67], [5.92, 4.04, 2.01], [3.39, 2.24, 9.15], [1.1, 8.53, 4.8], [0.94, 2.02, 8.76], [6.72, 5.96, 1.05], [6.15, 4.44, 5.57], [2.17, 1.49, 0.83], [5.32, 7.5, 10.12], [5.85, 7.9, 2.06], [7.42, 3.4, 0.04], [6.15, 1.96, 8.78], [6.25, 10.25, 1.79], [9.69, 6.12, 8.75], [0.8, 7.68, 2.53], [10.21, 7.73, 0.18], [0.11, 5.37, 3.2], [3.16, 3.8, 1.19], [8.54, 4.61, 4.51], [6.18, 6.7, 6.69], [2.71, 2.73, 6.92], [3.17, 6.07, 5.25], [1.92, 4.0, 4.61], [7.28, 2.08, 2.17], [4.32, 5.01, 7.25], [10.19, 9.93, 9.32], [8.11, 0.7, 8.86], [9.69, 6.9, 5.14], [3.67, 10.22, 2.11], [3.48, 10.07, 9.95], [0.91, 1.91, 4.88], [4.76, 8.15, 5.57], [3.22, 7.89, 0.82], [3.2, 6.67, 9.01], [7.16, 6.23, 9.0], [9.11, 2.04, 3.66], [9.71, 0.98, 7.04], [2.4, 5.57, 2.86], [2.53, 0.25, 7.78], [0.43, 9.1, 7.09], [5.39, 2.53, 4.27], [5.02, 2.49, 6.84], [5.36, 9.41, 3.89], [5.88, 10.01, 9.57], [10.09, 3.9, 9.88], [4.41, 8.75, 8.07], [4.34, 5.95, 1.56], [3.05, 2.11, 3.08], [7.18, 8.09, 4.85], [1.48, 9.43, 0.86], [8.68, 2.81, 8.36], [4.06, 4.2, 3.49], [8.33, 5.22, 6.96], [8.71, 3.96, 2.17], [8.89, 5.67, 0.55], [8.61, 10.27, 2.41], [2.72, 8.62, 6.44], [0.97, 3.26, 2.24], [1.81, 8.5, 9.03], [6.58, 4.09, 7.93], [6.96, 0.67, 4.09]], "Zr": [[0.13, 3.75, 6.74], [4.91, 1.82, 0.83], [1.22, 6.61, 7.03], [5.73, 6.15, 3.88], [1.4, 5.76, 0.51], [9.13, 9.72, 5.01], [4.86, 4.59, 9.74], [7.67, 2.42, 5.99], [9.7, 1.52, 0.67], [7.9, 8.7, 10.31], [1.06, 0.19, 3.08], [3.21, 8.06, 3.45], [3.6, 0.69, 5.29], [8.64, 7.15, 2.72], [6.5, 9.92, 6.88]]}}, "density": {"method": "The volume that VASP's r²SCAN gave after the learned potential's quench.", "known_error": "Against 31 measured amorphous metals it was 3% high on average, and its root-mean-square error in a change was 9%.", "g_per_cm3": 7.88}}